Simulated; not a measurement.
{"guest": "Ir", "face": "Pd(100)", "about": "Ir in place of Pd, from the face inwards. That bears on whether it gathers at the face of a growing film of Pd, or is buried in it.", "method": "Plane-wave PAW DFT in VASP 6.6.1, with its usual datasets at 450 eV. rev-vdW-DF2 made the structures, from the proposals of the learned potential PET-MAD. RPBE, BEEF-vdW and r²SCAN+rVV10 are single points on those, with all lengths scaled to each one's own lattice. The face is an ideal one, in a small cell with no other defect, and energies are electronic unless they say otherwise. The slab is Pd48, 9.7 Å thick with its lowest 16 atoms held, in a cell of 0.61 nm² by 23.3 Å. Its k-mesh is 3×3 for structures and 5×5 for energies, which are extrapolated from a Gaussian smearing of 0.2 eV, and have a dipole correction. The slab's runs have no spin, and each state was tested for a magnet from one start in rev-vdW-DF2. Against rev-vdW-DF2's, lengths are +1.8% in RPBE, +1.8% in BEEF-vdW, -0.3% in r²SCAN+rVV10. The guest is counted from solid Ir, and the atom that it replaces from solid Pd.", "search": "One Pd atom was replaced in each of 3 of its planes. At each site, PET-MAD relaxed 32 starts up to 1.5 Å off the site, and DFT the lowest one or two that stayed within 2.4 Å of it and left the other atoms on theirs. Any structure in which whole planes of the film had slid was set aside, even if lower, since these values are for the unfaulted film. The guest may be lower between the atoms, on top of the face, or where a neighbour has filled the site, none of which is sought here, and nor is any barrier.", "known_errors": ["Our check against measurements, mostly quoted ones, had only lone atoms in pure metals, with no halogen and only two on a lattice site. It added the interstitials' zero-point energies. For the deepest H's energy against the enthalpy of solution in the bulk, in 14 cases (H), rev-vdW-DF2 was off by a mean 0.11 eV (24% of their mean size), and by 21% in the changes between them, which met our mark. The first figure is 42% in RPBE, 52% in BEEF-vdW and 23% in r²SCAN+rVV10. For the face's state against the deepest, beside the enthalpy of segregation, in 15 cases (C, S, Si and H), rev-vdW-DF2 was off by a mean 0.29 eV (23% of their mean size), and by 56% in the changes between them, which missed our mark. The first figure is 25% in RPBE, 25% in BEEF-vdW and 30% in r²SCAN+rVV10. Those on a lattice site were off by 0.70 eV (50%) and 0.75 eV (79%), against measurements that we had marked beforehand as weak.", "In random samples, the differences between a case's states and tops moved by a mean 0.01 eV (1% of their mean size) and at most 0.10 eV, in 174 cases, with two more k-points each way in rev-vdW-DF2. Lone atoms' formation energies then moved by a mean 0.01 eV (1% of their mean size) and at most 0.14 eV, in 171 cases. The Bader charges' grid wasn't tested.", "Our DFT code, a second code with its own datasets, differed on the energies between states and tops by a mean 0.02 eV (1% of their mean size) and at most 0.14 eV, in 122 cases, and in r²SCAN+rVV10 by a mean 0.02 eV (1% of their mean size) and at most 0.15 eV, in 122 cases. It didn't repeat the formation energies.", "On lattice sites, a larger slab moved those differences in rev-vdW-DF2 by a mean 0.11 eV (13% of their mean size) and at most 0.53 eV, in 18 cases, and the formation energies by a mean 0.09 eV (5% of their mean size) and at most 0.59 eV, in 20 cases.", "Between the atoms, a larger slab moved those differences in rev-vdW-DF2 by a mean 0.08 eV (4% of their mean size) and at most 0.37 eV, in 9 cases, and the formation energies by a mean 0.05 eV (4% of their mean size) and at most 0.20 eV, in 9 cases.", "With three times the starts, on the same potential, 1 of 119 states and 1 of 15 tops were new or over 0.05 eV lower."], "sites": [{"site_under_the_outermost_atoms_Å": 0.0, "the_guest_lies": "in the site", "formation_energy_eV": {"rev-vdW-DF2": 0.9, "RPBE": 0.92, "BEEF-vdW": 0.99, "r²SCAN+rVV10": 0.94, "range": "0.09 eV, 10% of their mean size", "signs": "agree"}, "energy_over_that_at_3.9_Å_eV": {"rev-vdW-DF2": 0.58, "RPBE": 0.53, "BEEF-vdW": 0.55, "r²SCAN+rVV10": 0.59, "range": "0.06 eV, 11% of their mean size", "signs": "agree"}, "in_rev-vdW-DF2": {"move_off_the_site_Å": 0.21, "height_over_the_clean_face's_outermost_atoms_Å": -0.21, "nearest_neighbours_Å": {"Pd": [2.63, 2.63, 2.63, 2.63, 2.66, 2.66, 2.66, 2.66]}, "bader_charge_e": -0.02, "largest_move_of_a_film_atom_Å": 0.13, "it_and_its_neighbours_Å": "Ir 0.00 0.00 -0.21; Pd 0.00 1.97 -1.95; Pd 1.97 0.00 -1.95; Pd -1.97 0.00 -1.95; Pd 0.00 -1.97 -1.95; Pd 1.87 1.87 0.05; Pd -1.87 1.87 0.05; Pd 1.87 -1.87 0.05; Pd -1.87 -1.87 0.05"}}, {"site_under_the_outermost_atoms_Å": 1.9, "the_guest_lies": "in the site", "formation_energy_eV": {"rev-vdW-DF2": 0.35, "RPBE": 0.42, "BEEF-vdW": 0.47, "r²SCAN+rVV10": 0.39, "range": "0.12 eV, 29% of their mean size", "signs": "agree"}, "energy_over_that_at_3.9_Å_eV": {"rev-vdW-DF2": 0.04, "RPBE": 0.03, "BEEF-vdW": 0.04, "r²SCAN+rVV10": 0.04, "range": "0.01 eV, of values near zero", "signs": "too near zero to tell"}, "in_rev-vdW-DF2": {"move_off_the_site_Å": 0.0, "height_over_the_clean_face's_outermost_atoms_Å": -1.93, "nearest_neighbours_Å": {"Pd": [2.72, 2.72, 2.72, 2.72, 2.73, 2.73, 2.73, 2.73, 2.75, 2.75, 2.75, 2.75]}, "bader_charge_e": 0.05, "largest_move_of_a_film_atom_Å": 0.03, "it_and_its_neighbours_Å": "Ir 0.00 0.00 -1.93; Pd 0.00 -1.93 -0.01; Pd 1.93 0.00 -0.01; Pd -1.93 0.00 -0.01; Pd 0.00 1.93 -0.01; Pd 0.00 -1.94 -3.86; Pd -1.94 0.00 -3.86; Pd 1.94 0.00 -3.86; Pd 0.00 1.94 -3.86; Pd -1.95 -1.95 -1.93; Pd 1.95 -1.95 -1.93; Pd -1.95 1.95 -1.93; Pd 1.95 1.95 -1.93"}}, {"site_under_the_outermost_atoms_Å": 3.9, "the_guest_lies": "in the site", "formation_energy_eV": {"rev-vdW-DF2": 0.32, "RPBE": 0.39, "BEEF-vdW": 0.43, "r²SCAN+rVV10": 0.35, "range": "0.11 eV, 30% of their mean size", "signs": "agree"}, "in_rev-vdW-DF2": {"move_off_the_site_Å": 0.01, "height_over_the_clean_face's_outermost_atoms_Å": -3.87, "nearest_neighbours_Å": {"Pd": [2.73, 2.73, 2.73, 2.73, 2.74, 2.74, 2.74, 2.74, 2.75, 2.75, 2.75, 2.75]}, "bader_charge_e": 0.01, "largest_move_of_a_film_atom_Å": 0.03, "it_and_its_neighbours_Å": "Ir 0.00 0.00 -3.87; Pd 1.93 1.93 -3.89; Pd -1.93 1.93 -3.89; Pd 1.93 -1.93 -3.89; Pd -1.93 -1.93 -3.89; Pd 1.94 0.00 -1.95; Pd -1.94 0.00 -1.95; Pd 0.00 -1.94 -1.95; Pd 0.00 1.94 -1.95; Pd -1.94 0.00 -5.83; Pd 1.94 0.00 -5.83; Pd 0.00 1.94 -5.83; Pd 0.00 -1.94 -5.83"}}], "run_times": ["rev-vdW-DF2 single points on a crystal at several volumes in VASP, 2 runs (1 atoms): 359 to 374 s each on 16 vCPUs (AMD EPYC).", "RPBE single points on a crystal at several volumes in VASP, 2 runs (1 atoms): 25 to 35 s each on 16 vCPUs (AMD EPYC).", "BEEF-vdW single points on a crystal at several volumes in VASP, 2 runs (1 atoms): 225 to 226 s each on 16 vCPUs (Intel Xeon).", "r²SCAN+rVV10 single points on a crystal at several volumes in VASP, 2 runs (1 atoms): 80 to 84 s each on 16 vCPUs (AMD EPYC).", "a search with the learned potential PET-MAD, 4 runs (48 atoms): 28 to 53 s each on 16 vCPUs (AMD EPYC, Intel Xeon).", "rev-vdW-DF2 relaxation of a slab in VASP, with the learned potential PET-MAD choosing the steps, 5 runs (48 atoms): 426 to 738 s each on 16 vCPUs (AMD EPYC, Intel Xeon).", "rev-vdW-DF2 single point on a slab in VASP, with Bader's charges by critic2, 8 runs (48 atoms): 500 to 1,516 s each on 16 vCPUs (AMD EPYC, Intel Xeon).", "RPBE, BEEF-vdW and r²SCAN+rVV10 single points on a slab in VASP, 4 runs (48 atoms): 2,267 to 3,575 s each on 16 vCPUs (AMD EPYC, Intel Xeon).", "rev-vdW-DF2 test for spin in VASP, 4 runs (48 atoms): 937 to 1,299 s each on 16 vCPUs (AMD EPYC)."]}